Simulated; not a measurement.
{"formula": "CaSnF6", "space_group": "P312", "property": "Mössbauer parameters", "of": {"nucleus": "119Sn"}, "method": {"name": "r²SCAN", "program": "dft", "known_error": "In our tests its isomer shifts missed 27 measured ones by 0.12 mm/s on average, and its splittings were typically a quarter off, and too large for tin(II)."}, "notes": ["The parameters are for atoms at rest. Velocities are for the γ ray of 23.87 keV. The splitting has the sign of eQVzz, for the excited level's tabulated quadrupole moment Q of −132 mb (Stone, IAEA, INDC(NDS)-0833, 2021).", "The isomer shift is against CaSnO₃ or SnO₂, from the density at the nucleus by a straight line that is fitted to the measured shifts of 27 sites. How well it ranks similar crystals hasn't been tested.", "Spin–orbit coupling is left out, which can move the gradients at and beside Sn. In our tests it moved some heavy elements' by next to nothing, and Bi's in Bi₂Se₃ by over half.", "The remaining notes are on the crystal's structure and ground state.", "The gap of a halide in r²SCAN is typically 25 to 35% too narrow, by our tests."], "caution": "The crystal's structure or ground state is in some doubt; see the notes after the results.", "values": {"sites": {"Sn": {"isomer_shift_mm_per_s": -0.34, "quadrupole_splitting_mm_per_s": 0.19, "Vzz_1e21_V_per_m2": -2.27, "asymmetry": 0, "Vzz_axis": "along c"}}}, "structure": {"cell": {"a": 5.251, "c": 5.105}, "sites": [["Ca", "1a", 0, 0, 0], ["Sn", "1d", "1/3", "2/3", 0.5], ["F", "6l", 0.037, 0.3576, 0.2713]], "relaxed_in": "r²SCAN", "starting_structure": "a calculated one from the Alexandria database"}, "ground_state": {"method": "r²SCAN", "program": "dft", "energy_above_hull_meV_per_atom": 7, "magnetic_order": "none"}, "notes_on_the_results": {"notes": ["By Löwdin's projections, Sn's valence shell holds 0.70 s and 1.19 p electrons, of which the p orbital along the axis of Vzz holds 0.40 electrons, and the two across it 0.39 each on average. These counts move charge from anions to cations, so they compare only between sites with like neighbours, and to about 0.03 electron. In our tests an imbalance of under 0.2 electron followed the gradient poorly. In a few test crystals an s electron was worth about +3.6 mm/s of shift, and a p electron −0.4.", "The remaining notes are on the crystal's structure and ground state.", "The crystal lies 7 meV per atom above another structure of this formula, one from the Materials Project in space group R-3."]}, "run_times": {"this_property": ["r²SCAN single point with electric field gradients (8 atoms, 392 k-points): 10 s on 4 vCPUs (AMD EPYC).", "r²SCAN single point (8 atoms, 392 k-points): 12 s on 4 vCPUs (AMD EPYC).", "Together these used 88 vCPU-seconds."]}}